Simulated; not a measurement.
{"formula": "Sr3Mn2O8", "space_group": "R-3m", "property": "phonon spectrum", "method": {"name": "harmonic phonons by finite displacements in r²SCAN+U", "program": "Our DFT code for the forces and phonopy 4.13 for the interpolation, with our own scripts for the force constants and sums", "known_error": "In our tests of r²SCAN, 11 of 136 crystals with a measured structure had an imaginary mode, and in 7 crystals whose lowest mode was at 20i to 73i cm⁻¹, VASP's lay within 9 cm⁻¹ of it."}, "notes": ["The force constants are from frozen waves at 6 distinct wavevectors, on a superlattice that is at least 11 Å across.", "Its magnetic state has less symmetry than its space group, as has any distortion that comes with it, which can split modes, and where it makes two kinds of one named point, the softer is listed.", "The LO–TO splitting is from Born charges and ε∞ found by perturbation theory in our DFT code with PBEsol+U, on the crystal as relaxed in PBEsol+U, with a U of 3.9 eV on Mn, so the longitudinal modes and the highest frequency are less sure than the rest.", "The optical frequencies at Γ are without the shift of the longitudinal modes.", "The zone's boundary is listed only where a wave doubles the cell.", "The dispersion's lines are in the reciprocal axes of the conventional cell, and run from Γ up to the wave that doubles the primitive cell. A point with * is interpolated, which is least sure for the lowest branches, and can make a real mode imaginary. At ζ = 0 the longitudinal modes have their shift for that direction. The moments make some equivalent directions unlike. Each line is only one of those, and its indices don't say which.", "A negative frequency is an imaginary one.", "Wavevectors q are in the reciprocal axes of the conventional cell.", "The remaining notes are on the crystal's structure and ground state.", "In our tests on oxides, the gap in r²SCAN with a U missed measured ones by 0.5 eV on average, and was about as often too wide as too narrow.", "r²SCAN+U can choose the wrong magnetic order, or give one to a crystal that really has none."], "caution": "Some of these results are doubtful; see the notes after them.", "values": {"has_imaginary_modes": true, "most_imaginary_frequency_cm-1": -59, "most_imaginary_at": "q = (0, 0, 3/2)", "highest_frequency_cm-1": 934, "optical_frequencies_at_gamma_cm-1": [-29, -28, 34, 99, 99, 104, 125, 125, 134, 134, 134, 167, 178, 178, 181, 181, 198, 211, 313, 313, 318, 318, 334, 346, 347, 360, 360, 416, 768, 768, 778, 778, 818, 836, 849, 871], "highest_longitudinal_frequency_at_gamma_cm-1": 929, "frequencies_at_zone_boundary_cm-1": {"q = (0, 0, 3/2)": [-59, -58, 31, 65, 65, 68, 68, 105, 126, 126, 127, 134, 134, 150, 164, 167, 167, 188, 188, 196, 226, 321, 321, 325, 326, 341, 341, 357, 358, 401, 410, 766, 767, 780, 780, 839, 843, 847, 934], "q = (0, 1/2, 1)": [26, 67, 72, 77, 87, 89, 97, 122, 126, 137, 140, 141, 158, 159, 172, 186, 196, 200, 201, 212, 230, 297, 313, 316, 324, 328, 340, 358, 369, 369, 391, 766, 777, 798, 808, 837, 840, 867, 872], "q = (1/2, 0, 1/2)": [26, 64, 77, 77, 87, 98, 105, 114, 122, 128, 133, 144, 146, 170, 177, 187, 193, 204, 206, 210, 227, 293, 298, 315, 329, 336, 347, 350, 357, 386, 395, 764, 779, 801, 802, 829, 845, 853, 879]}, "dispersion_cm-1": {"(ζ, 0, 0)": {"ζ = 0": [-28, 0, 0, 0, 34, 44, 99, 104, 125, 125, 134, 134, 134, 154, 167, 178, 179, 181, 198, 211, 227, 313, 318, 318, 326, 334, 346, 347, 360, 360, 416, 768, 768, 778, 818, 836, 849, 856, 871], "ζ = 3/4*": [-36, 58, 63, 69, 75, 96, 97, 114, 117, 127, 135, 136, 153, 158, 163, 167, 183, 189, 195, 204, 222, 309, 313, 321, 326, 341, 347, 353, 359, 382, 401, 765, 779, 781, 806, 831, 841, 848, 904], "ζ = 1*": [-53, -52, 31, 46, 46, 83, 83, 101, 104, 125, 125, 135, 135, 145, 168, 169, 171, 187, 187, 198, 234, 319, 319, 323, 324, 343, 343, 358, 358, 395, 413, 767, 767, 779, 779, 836, 846, 846, 933], "ζ = 3/2": [26, 67, 72, 77, 87, 89, 97, 122, 126, 137, 140, 141, 158, 159, 172, 186, 196, 200, 201, 212, 230, 297, 313, 316, 324, 328, 340, 358, 369, 369, 391, 766, 777, 798, 808, 837, 840, 867, 872]}, "(ζ, ζ, 0)": {"ζ = 0": [-28, 0, 0, 0, 34, 44, 99, 104, 125, 125, 134, 134, 134, 154, 167, 178, 179, 181, 198, 211, 227, 313, 318, 318, 326, 334, 346, 347, 360, 360, 416, 768, 768, 778, 818, 836, 849, 856, 871], "ζ = 1/3*": [33, 44, 74, 92, 94, 98, 118, 121, 127, 139, 139, 145, 157, 166, 176, 181, 189, 199, 204, 214, 221, 305, 310, 311, 327, 336, 344, 345, 358, 383, 389, 770, 772, 805, 809, 835, 847, 856, 866], "ζ = 1/2": [26, 67, 72, 77, 87, 89, 97, 122, 126, 137, 140, 141, 158, 159, 172, 186, 196, 200, 201, 212, 230, 297, 313, 316, 324, 328, 340, 358, 369, 369, 391, 766, 777, 798, 808, 837, 840, 867, 872]}, "(0, 0, ζ)": {"ζ = 0": [-29, -28, 0, 0, 0, 34, 99, 99, 104, 125, 125, 134, 134, 134, 167, 178, 179, 181, 181, 211, 252, 313, 313, 318, 318, 346, 347, 360, 360, 383, 416, 768, 768, 778, 778, 836, 841, 849, 929], "ζ = 3/4*": [-47, -46, 32, 34, 34, 79, 90, 90, 104, 125, 125, 135, 135, 140, 170, 171, 171, 186, 186, 203, 241, 316, 317, 321, 322, 344, 345, 359, 359, 390, 415, 767, 767, 779, 779, 835, 845, 847, 932], "ζ = 3/2": [-59, -58, 31, 65, 65, 68, 68, 105, 126, 126, 127, 134, 134, 150, 164, 167, 167, 188, 188, 196, 226, 321, 321, 325, 326, 341, 341, 357, 358, 401, 410, 766, 767, 780, 780, 839, 843, 847, 934]}}, "density_of_states": {"bin_width_cm-1": 50, "percent_of_modes": [3, 12, 16, 15, 7, 1, 16, 8, 1, 0, 0, 0, 0, 0, 0, 7, 9, 4, 0], "percent_imaginary": 1.0}, "mean_frequency_cm-1": null, "zero_point_energy_meV_per_atom": null, "vibrational_entropy_J_per_K_mol_atoms": null, "isochoric_heat_capacity_J_per_K_mol_atoms": null}, "structure": {"cell": {"a": 5.523, "c": 20.246}, "sites": [["Sr", "3a", 0, 0, 0], ["Sr", "6c", 0, 0, 0.2044], ["Mn", "6c", 0, 0, 0.4062], ["O", "6c", 0, 0, 0.3238], ["O", "18h", 0.1661, 0.8339, 0.5651]], "relaxed_in": "r²SCAN+U (U = 1.7 eV on Mn)", "starting_structure": "a guess, made by putting other elements into another crystal's structure, and relaxing or resizing it with learned potentials"}, "ground_state": {"method": "r²SCAN+U", "program": "our DFT code", "energy_above_hull_meV_per_atom": 30, "magnetic_order": "antiferromagnetic"}, "notes_on_the_results": {"notes": ["There are imaginary modes at 2 of the 6 wavevectors that were calculated. The lowest calculated mode is 59i cm⁻¹ at q = (0, 0, 3/2). It has 60% of its kinetic energy on O and 37% on Sr, and moves the atoms mostly perpendicular to c. O moves furthest. So the crystal would distort at 0 K, unless zero-point motion prevents it. Heat can make such a structure stable, which harmonic phonons can't show.", "The sums over the modes don't count as values, since they need every mode to be real. With every imaginary mode, which is 1.0% of all, taken as a real one of the same size, the sums over the zone give a mean frequency of 328 cm⁻¹, a zero-point energy of 61.0 meV per atom, and at 298 K an entropy of 25.5 and a heat capacity of 19.6 J/(K·mol of atoms). The lowest gap in the spectrum runs from 252 to 293 cm⁻¹.", "The forces are those of its calculated antiferromagnetic order at 0 K."]}, "run_times": {"this_property": ["Our DFT code, r²SCAN+U single point, 108 runs (spin-polarised): from 14 s (26 atoms, 72 k-points) to 2.4 min (52 atoms, 36 k-points) on 16 vCPUs, summing to 2.1 h.", "Our DFT code, PBEsol+U single point, 2 runs (26 atoms, 30 k-points, spin-polarised): 44 to 46 s each on 4 vCPUs (Intel Xeon).", "Our DFT code, PBEsol+U single point (26 atoms, 120 k-points, spin-polarised): 22 s on 16 vCPUs (Intel Xeon).", "Our DFT code, PBEsol+U search for the lowest filling of the orbitals (26 atoms, 9 k-points, spin-polarised, light settings): 24 s on 4 vCPUs (Intel Xeon).", "Our DFT code, PBEsol+U relaxation (26 atoms, 30 k-points, spin-polarised, 6 steps): 9 s on 16 vCPUs (AMD EPYC).", "Our DFT code, PBEsol+U single point with band energies, 2 runs (26 atoms, 120 k-points, spin-polarised): 47 s (bands at 23 k-points) and 50 s (bands at 79 k-points) on 16 vCPUs (Intel Xeon).", "Our DFT code, PBEsol+U DFPT permittivity and Born charges with their ground state (26 atoms, 50 k-points, further k-points of its own for the field's response, spin-polarised): 87 s on 16 vCPUs (Intel Xeon).", "phonopy, phonon spectrum and thermal properties from given force constants (13 atoms): 6 s on 4 vCPUs (AMD EPYC).", "phonopy, phonon density of states from given force constants (13 atoms): 3 s on 4 vCPUs (AMD EPYC).", "phonopy, phonon dispersion from given force constants (13 atoms): 2 s on 4 vCPUs (AMD EPYC).", "Together these used 35 vCPU-hours."]}}